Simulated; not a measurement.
{"formula": "Rb3La3ZrTe8", "space_group": "R-3m", "property": "orbital make-up of the electronic states", "method": {"name": "r²SCAN+rVV10, with Löwdin's projections of the states", "program": "our DFT code", "known_error": "In our tests on 61 crystals, our DFT code and VASP agreed within 0.05 eV on a centre and 1 point on a share nine times in ten, but another choice of orbitals often changes a share by 10 to 60% of itself, and typically moves a centre by 0.1 eV, or by 0.3 for an early metal's d and 0.7 for a metal's p."}, "notes": ["Our DFT code projects the states on free atoms' orbitals, made orthogonal by Löwdin's method, and our own script averages over energy, so counts and shares are approximate.", "A shell's centre is the mean energy of the middle 80% of its filled states, over all its element's atoms, and its marks are the means around their 10% and 90% points. Its count includes its share of the bonds, so a formally empty shell has one too.", "Energies are from the valence-band top, and states are counted down to −12 eV, or −17 for Rb 4p, La 5d, Zr 4d, Te 5s and Te 5p. A shell may have gaps between its marks, so its centre is a mean and needn't be a level. Weight in a distant band can pull a mark far out, and the centre too.", "The shares of the highest filled and the lowest empty state are means over any states that are degenerate with them. Those within 0.3 eV can differ, since a flatter band nearby can outweigh that state.", "The rest of the states lies in shells that aren't named, such as most elements' outer s, or in no orbital, as between the atoms. Most metals' empty p shells aren't projected on, so their neighbours' counts and shares take in part of that weight.", "The d shell of La is wide enough to take in part of the neighbours' states, so its weight in the filled states can be too high.", "The f shell of La is empty in the free atom, so its count is mixed in from other states, and its weight in the filled states depends much on the projection.", "These states are calculated without spin–orbit coupling, which would split Rb 4p and Te 5p.", "The remaining notes are on the crystal's structure and ground state.", "The gap in r²SCAN+rVV10 is typically 20 to 30% too narrow, by our tests.", "With spin–orbit coupling a gap in r²SCAN+rVV10 is usually too narrow, so it needn't be nearer the real one than the gap without."], "values": {"filled_shells": {"Rb 4p": {"electrons_per_atom": 6.0, "centre_eV": -10.94, "lower_mark_eV": -11.1, "upper_mark_eV": -10.5}, "La 5d": {"electrons_per_atom": 1.8, "centre_eV": null, "lower_mark_eV": null, "upper_mark_eV": -0.9}, "La 4f": {"electrons_per_atom": 0.2, "centre_eV": -0.83, "lower_mark_eV": -3.1, "upper_mark_eV": -0.3}, "Zr 4d": {"electrons_per_atom": 2.6, "centre_eV": null, "lower_mark_eV": null, "upper_mark_eV": -1.4}, "Te 5s": {"electrons_per_atom": 1.8, "centre_eV": -9.83, "lower_mark_eV": -10.5, "upper_mark_eV": -9.4}, "Te 5p": {"electrons_per_atom": 4.7, "centre_eV": -1.46, "lower_mark_eV": -2.5, "upper_mark_eV": -0.5}}, "shares_within_0.3_eV_of_the_valence_band_top_percent": {"Te 5p": 89, "La 4f": 5, "La 5d": 3, "Zr 4d": 1, "the rest": 2}, "shares_within_0.3_eV_of_the_conduction_band_bottom_percent": {"Zr 4d": 56, "La 5d": 23, "Te 5p": 10, "La 4f": 2, "Te 5s": 1, "the rest": 8}, "shares_of_the_highest_filled_state_percent": {"Te 5p": 91, "La 4f": 8, "the rest": 1}, "shares_of_the_lowest_empty_state_percent": {"Zr 4d": 46, "La 5d": 37, "Te 5p": 9, "Te 5s": 1, "the rest": 7}}, "structure": {"cell": {"a": 9.142, "c": 25.775}, "sites": [["Rb", "9d", 0.5, 0, 0.5], ["La", "9e", 0.5, 0, 0], ["Zr", "3a", 0, 0, 0], ["Te", "6c", 0, 0, 0.2626], ["Te", "18h", 0.1537, 0.8463, 0.0658]], "relaxed_in": "r²SCAN+rVV10", "starting_structure": "a calculated one from the Alexandria database"}, "ground_state": {"method": "r²SCAN+rVV10", "program": "our DFT code", "energy_above_hull_meV_per_atom": 43, "magnetic_order": "none"}, "notes_on_the_results": {"notes": ["Part of La 5d lies far down, among the s bands, which pull its lower mark down to −8.6 eV, and can pull its centre too, which comes out at −2.25 eV, so neither is given as a value.", "Part of Zr 4d lies far down, among the s bands, which pull its lower mark down to −6.0 eV, and can pull its centre too, which comes out at −2.01 eV, so neither is given as a value.", "The highest energy at which Rb 4p holds most of the states is −10.80 eV, and the next band begins 0.25 eV above that."]}, "run_times": {"this_property": ["Our DFT code, r²SCAN+rVV10 single point with density of states (15 atoms, 4×4×4 k-mesh, 8×8×8 k-mesh for the density of states): 75 s on 16 vCPUs (Intel Xeon)."]}}